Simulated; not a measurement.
{"formula": "Ba4Nd2Cu2O9", "space_group": "P-4n2", "property": "a calculation that gave no result", "of": {"calculation": "the electrons' response", "settings": {"functional": "hse06"}}, "method": {"name": "the electrons' response in HSE06, for the crystal as relaxed in r²SCAN", "program": "our DFT code"}, "notes": ["The remaining notes are on the crystal's structure and ground state.", "Nd is calculated as trivalent, with its 4f electrons held in the core, so their moment and levels are left out. Its PAW file is pslibrary's, regenerated with an added f projector that was set by agreement with VASP.", "r²SCAN can choose the wrong magnetic order, or give one to a crystal that really has none."], "caution": "The crystal's structure or ground state is in some doubt; see the notes after the results.", "structure": {"cell": {"a": 11.981, "c": 3.869}, "sites": [["Ba", "8i", 0.1126, 0.1706, 0.7572], ["Nd", "4f", 0.3892, 0.1108, 0.25], ["Cu", "4f", 0.1012, 0.3988, 0.25], ["O", "2a", 0, 0, 0], ["O", "4f", 0.2539, 0.2461, 0.25], ["O", "4g", 0.4065, 0.9065, 0.25], ["O", "8i", 0.0231, 0.7107, 0.2505]], "relaxed_in": "r²SCAN", "starting_structure": "a measured one from the Crystallography Open Database"}, "ground_state": {"method": "r²SCAN", "program": "our DFT code", "energy_above_hull_meV_per_atom": 0, "magnetic_order_without_4f_moments": "antiferromagnetic"}, "notes_on_the_results": {"notes": ["It was stopped before it finished.", "The remaining notes are on the crystal's structure and ground state.", "Without a U, the gap in r²SCAN of a compound with moments on an open d shell can be several times too narrow."]}, "run_times": {"this_calculation": ["Our DFT code, HSE06 single point, unfinished (68 atoms, 3×3×3 k-mesh, spin-polarised): 5.0 h on 16 vCPUs (AMD EPYC)."]}}